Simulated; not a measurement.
{"title": "First ligand exchange, on θ-TaN(0001), with a full layer of NH in the places of the next N: Ta(NMe₂)₅ binds at N–H and loses NMe₂ as HNMe₂", "sort": "first ligand exchange", "process": "Steps of this sort occur in a precursor's half-cycle of atomic layer deposition. These molecules and this surface are one of many combinations that were calculated for comparison, and need not be a working process.", "equation": "N–H* + Ta(NMe₂)₅ → N–Ta(NMe₂)₄* + HNMe₂", "notation": "A star marks what is bound to the surface. NMe₂ is dimethylamido.", "surface": "θ-TaN(0001), with a full layer of NH in the places of the next N", "molecules": ["Ta(NMe₂)₅, pentakis(dimethylamido)tantalum (PDMAT)", "HNMe₂, dimethylamine"], "series": [{"series": "on several surfaces: Ta(NMe₂)₅ binds at X–H and loses NMe₂ as HNMe₂", "what_changes": "the surface", "here": "θ-TaN(0001), with a full layer of NH in the places of the next N"}, {"series": "on θ-TaN(0001), with a full layer of NH in the places of the next N: TaL₅ binds at N–H and loses L as HL", "what_changes": "the ligand L", "here": "NMe₂"}, {"series": "on θ-TaN(0001), with a full layer of NH in the places of the next N: a precursor of Ta binds at N–H and loses NMe₂ as HNMe₂", "what_changes": "the rest of the precursor", "here": "Ta(NMe₂)₅"}, {"series": "on θ-TaN(0001), with a full layer of NH in the places of the next N: Ta(NMe₂)₅ loses one NMe₂ after another, the first as it arrives from the gas", "what_changes": "the number of ligands already lost", "here": 0}], "method": {"slab": "The slab was cut from the bulk crystal, with 7 atomic layers, and Ta outermost on both sides. The lowest 3 are held at the bulk's places. The cell has r²SCAN+rVV10's own lattice constants. θ-TaN has the structure of WC, and isn't the usual hexagonal phase, ε. Barrier films are mostly cubic or amorphous. The full, ordered layer is an idealised ending. For this record DFT relaxed all but the 36 held atoms of the slab's 108 (Ta₄₈N₄₈H₁₂), in a periodic cell of 10.15 by 10.15 Å at 120° (0.89 nm²) that is 30 Å high.", "dft": "Plane-wave PAW DFT in our DFT code, with a cutoff of 510 eV (around which the plane waves fade out), a 3×3 mesh of k-points shifted from Γ by 0.5 and 0.5 of a step, Gaussian smearing of 0.2 eV and a dipole correction. Each gas is one molecule in a box, at the same cutoff. Structures were converged on r²SCAN+rVV10's own forces, to 0.03 eV/Å unless a doubt says otherwise, by our optimiser, in which a learned potential only chooses the next point. Each energy is then a single point with a search for lower electronic states, magnetic ones included. The values in rev-vdW-DF2 and RPBE are such single points on r²SCAN+rVV10's structures, and not those methods' own minima or saddles. RPBE has no dispersion term, so can put a state that dispersion binds, as it does a large adsorbed molecule, far too high.", "search": "Paths were searched with the potential PET-MAD (PET-MAD-S 1.6, learned from r²SCAN without spin), with D3(BJ) added. From 8 choices of reacting atoms it relaxed 336 poses with the bonds half made, tried to climb from 50 of them to saddles, and drove the bonds from 30 other starts, and found 11 paths, repeats included. The choices were of these sorts: at an NH bonded to three Ta, with that group's own hydrogen; at an NH bonded to three Ta, with the proton of a neighbour, an NH bonded to three Ta; at an NH bonded to three Ta, with that group's own hydrogen, from a start that also touches an NH bonded to three Ta. A second learned potential made 180 further searches for saddles and relaxed 200 poses of the adsorbed gas. 2 of the lowest paths were then tried in DFT. A path, or another reaction altogether, may exist.", "warnings": "The optimiser's points go through the program's interface for dynamics, which can warn of a trajectory's energy whenever the search jumps to an unrelated structure. A real change of electronic state at a given structure shows against its single point, and is then listed as a doubt."}, "known_errors": ["This sort of step missed our check against measurements. Against 4 measured apparent activation energies, of silanes with silica's OH and of water with Al–CH₃, with zero-point terms added, r²SCAN+rVV10 was off by 0.27 eV on average (31% of their mean size), and too low in 2. On the same structures the error was 0.26 eV (30%) in HSE06-D3(BJ), 0.28 eV (33%) in rev-vdW-DF2, 0.48 eV (56%) in RPBE. Of 5 differences over 0.3 eV between those cases, r²SCAN+rVV10 had the right sign in 3, and was off by 0.45 eV (55%) on average. One reference was measured in supercritical CO₂, and one is our slope through two measured rates. No barrier of a metal precursor, or on a nitride, was checked. As a rough test of energies, one molecule's ligand exchanges in r²SCAN+rVV10 released this share of a whole cycle's measured heat, which includes the film's condensation: 72% for Al₂O₃.", "In 97 random steps of this kind, searched with one potential, a second search with twice the tries found a path more than 0.1 eV lower, or one with no barrier, in 16, where barriers averaged 0.9 eV. Three slower ones hadn't ended, and neither search can find a mechanism that wasn't among its routes.", "On our structures, mostly of non-metals, VASP's single points repeated 133 of r²SCAN+rVV10's barriers to 0.008 eV on average (1% of their mean size), and 159 reaction energies to 0.012 eV (1%). A finer k-mesh moved such values by under 0.01 eV on average (under 1%), and by 0.17 eV at most.", "Energies are electronic ones, extrapolated to no smearing, with no zero-point, thermal or entropy terms and no spin–orbit coupling. They hold for this slab and coverage, and the slab's size wasn't varied for this case."], "doubts": ["Some of these results are doubtful; see the notes after them."], "reacting_bonds": {"where_the_product's_search_began": "at an NH bonded to three Ta, with that group's own hydrogen", "bonds_to_form": ["H86–N111", "Ta109–N85"], "bonds_to_break": ["N85–H86"], "bonds_free_to_break_or_stay": ["Ta109–N111"]}, "outcome": "No path for this step was found, so the barrier is unknown. One search ended thus: “The search hadn't ended after 210 DFT calculations.” The product is the lowest that a separate search with the potential found, relaxed by DFT.", "values": [{"quantity": "barrier", "definition": "No path was found.", "eV": null}, {"quantity": "adsorption energy", "definition": "The energy of the adsorbed complex less that of the reactants apart. It's negative where the gas binds, before it reacts. Only places near the reacting sites were searched.", "eV": {"r²SCAN+rVV10": -1.09, "rev-vdW-DF2": -0.81, "RPBE": 0.68}, "agreement": "The slab's 2 methods with dispersion agree on the sign, and span 0.28 eV, or 26% of r²SCAN+rVV10's value. RPBE, without dispersion, has the opposite sign to r²SCAN+rVV10."}, {"quantity": "reaction energy", "definition": "The energy of the products apart less that of the reactants apart. It's negative where the step releases energy.", "eV": {"r²SCAN+rVV10": -0.64, "RPBE": 1.94}}], "notes": ["In rev-vdW-DF2 the atoms' moments differ much from r²SCAN+rVV10's in the surface before the step, the adsorbed complex and the surface after the step.", "In RPBE the atoms' moments differ much from r²SCAN+rVV10's in the surface before the step, the adsorbed complex and the surface after the step."], "states": {"about": "All of these are r²SCAN+rVV10's, unless a key names another method. An atom's number is its place in the cell, and a bonded neighbour is any atom within about 1.3 times the sum of the covalent radii, which at a saddle can be a mere contact. Energies count from the surface before the step, with any arriving gas far away. Stiff vibrations are the harmonic ones above 1300 cm⁻¹, of the atoms around the reacting bonds alone. Atoms' moments are Hirshfeld's. Where a molecule has no bound empty level, its LUMO is a state of its box. The dipole is the whole cell's, and is positive where its positive end is on top.", "in_order": [{"state": "the surface before the step", "is": "a minimum", "lengths_Å": {"N85–H86": 1.01}, "stiff_vibrations_per_cm": [3527], "bonded_neighbours_Å": {"N85": "H86 1.01, Ta74 2.09, Ta77 2.09, Ta73 2.09", "H86": "N85 1.01"}, "bader_charges_e": {"N85": -1.43, "H86": 0.35}, "moments_muB": {"cell": 0.34, "N85": 0.02, "H86": 0.0}, "work_function_eV": 2.92, "cell's_moment_by_method_muB": {"r²SCAN+rVV10": 0.3, "rev-vdW-DF2": 0.0, "RPBE": 0.0}, "dipole_e_Å": 1.13}, {"state": "the arriving gas", "is": "a molecule of TaC₁₀H₃₀N₅", "lengths_Å": {"Ta109–N111": 2.03}, "bonded_neighbours_Å": {"Ta109": "N138 1.98, N111 2.03, N147 2.03, N120 2.04, N129 2.04", "N111": "C112 1.44, C110 1.45, Ta109 2.03"}, "bader_charges_e": {"Ta109": 2.64, "N111": -1.22}, "homo_lumo_gap_eV": {"r²SCAN+rVV10": 3.62}}, {"state": "the adsorbed complex", "is": "a minimum off the path, the lowest that was found with the gas whole, which may lie at another site", "energy_eV": -1.09, "lengths_Å": {"Ta109–N111": 2.04, "C148–H90": 2.48, "C112–H88": 2.51}, "bonded_neighbours_Å": {"H88": "N87 1.01", "H90": "N89 1.01", "Ta109": "N138 1.98, N111 2.04, N147 2.04, N120 2.05, N129 2.05", "N111": "C112 1.44, C110 1.45, Ta109 2.04", "C112": "H116 1.09, H118 1.10, H117 1.10, N111 1.44", "C148": "H154 1.09, H152 1.10, H153 1.10, N147 1.44"}, "bader_charges_e": {"H88": 0.36, "H90": 0.37, "Ta109": 2.64, "N111": -1.22, "C112": 0.39, "C148": 0.39, "sum over the atoms from the gas": -0.01}, "moments_muB": {"cell": 0.69, "H88": 0.0, "H90": 0.01, "Ta109": 0.0, "N111": 0.0, "C112": 0.0, "C148": 0.0}, "work_function_eV": 2.64, "dipole_e_Å": 1.28}, {"state": "the surface after the step", "is": "a minimum", "lengths_Å": {"Ta109–N85": 1.97}, "bonded_neighbours_Å": {"N85": "Ta109 1.97, Ta73 2.18, Ta77 2.19, Ta74 2.19", "Ta109": "N85 1.97, N138 2.03, N147 2.03, N129 2.14, N120 2.14"}, "bader_charges_e": {"N85": -1.59, "Ta109": 2.63}, "moments_muB": {"cell": 0.54, "N85": 0.0, "Ta109": 0.0}, "work_function_eV": 3.32, "dipole_e_Å": 0.95}, {"state": "the leaving gas", "is": "a molecule of C₂H₇N", "lengths_Å": {"H86–N111": 1.01}, "bonded_neighbours_Å": {"H86": "N111 1.01", "N111": "H86 1.01, C112 1.45, C110 1.45"}, "bader_charges_e": {"H86": 0.34, "N111": -1.03}, "homo_lumo_gap_eV": {"r²SCAN+rVV10": 5.15}}]}, "structures": {"about": "Positions in Å of the reacting groups and the atoms that hold them, with the vacuum along +z. The slab is periodic in its plane, so two bonded atoms may be printed a cell apart. The minima and saddles are r²SCAN+rVV10's.", "the surface before the step": "Ta73 -2.54 4.39 14.64; Ta74 -2.54 7.33 14.64; Ta77 0.00 5.86 14.64; N85 -1.69 5.86 15.87; H86 -1.70 5.86 16.88", "the surface after the step": "Ta73 -2.54 4.40 14.69; Ta74 -2.53 7.31 14.66; Ta77 -0.02 5.86 14.65; N85 -1.69 5.86 16.07; Ta109 -1.71 5.82 18.03; C119 1.35 5.57 18.99; N120 0.13 4.89 18.59; C121 0.33 3.49 18.91; H122 1.54 5.47 20.08; H123 1.32 6.64 18.77; H124 2.23 5.14 18.49; H125 -0.52 2.88 18.62; H126 0.51 3.34 19.99; H127 1.22 3.09 18.40; C128 -3.77 8.15 18.88; N129 -3.57 6.73 18.58; C130 -4.77 6.06 19.04; H131 -2.92 8.75 18.55; H132 -3.91 8.32 19.96; H133 -4.67 8.53 18.38; H134 -4.91 6.16 20.13; H135 -4.75 4.99 18.82; H136 -5.67 6.49 18.58; C137 -2.28 4.14 20.39; N138 -2.47 4.18 18.95; C139 -3.27 3.04 18.56; H140 -1.46 4.79 20.69; H141 -2.03 3.13 20.71; H142 -3.19 4.45 20.92; H143 -3.48 3.05 17.50; H144 -2.75 2.10 18.80; H145 -4.23 3.00 19.11; C146 -1.18 7.45 20.41; N147 -0.96 7.45 18.97; C148 -0.16 8.60 18.64; H149 -2.01 6.80 20.69; H150 -0.28 7.12 20.96; H151 -1.43 8.46 20.76; H152 0.08 8.63 17.58; H153 -0.69 9.54 18.88; H154 0.78 8.63 19.21"}, "notes_on_the_results": {"doubts": ["In the adsorbed complex the molecule comes within 2.9 Å of its periodic image, so the values are those of a crowded layer.", "The program warned of the electronic state or energy of the adsorbed complex (unconfirmed state).", "The single point of the surface after the step has a force of 0.22 eV/Å, where the run that made its structure had 0.01.", "The program warned of the electronic state or energy of the surface after the step (changed order, unconfirmed state)."]}, "run_times": ["search for the step's paths with the learned potential PET-MAD and D3(BJ), 2 runs (154 atoms): 8,031 to 13,742 s each on 16 vCPUs (AMD EPYC, Intel Xeon).", "first guesses at the step's saddles with the learned potential PET-MAD and D3(BJ), 2 runs (154 atoms): 645 to 677 s each on 16 vCPUs (Intel Xeon).", "searches for saddles and their ends with a learned potential, and not DFT, 6 runs (154 atoms): 19 to 529 s each on one shared H100.", "turning groups about their bonds, with no energies, 2 runs: 3 to 4 s each on 4 vCPUs (AMD EPYC).", "relaxations with a learned potential, and not DFT, 3 runs (144 to 154 atoms): 36 to 62 s each on one shared H100.", "checks of the proposed structures with the learned potential PET-MAD and D3(BJ), 3 runs (154 atoms): 70 to 385 s each on 8 vCPUs (Intel Xeon).", "r²SCAN+rVV10 relaxation in our DFT code, with the learned potential PET-MAD choosing the steps (108 atoms): 244 s on 16 vCPUs (Intel Xeon).", "r²SCAN+rVV10 single point in our DFT code, with a search for lower electronic states (108 atoms): 17,747 s on 16 vCPUs (Intel Xeon).", "r²SCAN+rVV10 relaxation of a molecule in our DFT code, with the learned potential PET-MAD choosing the steps (46 atoms): 51 s on 16 vCPUs (AMD EPYC).", "r²SCAN+rVV10 single point of a molecule in our DFT code, with a search for lower electronic states (46 atoms): 48 s on 16 vCPUs (AMD EPYC).", "r²SCAN+rVV10 search for saddles and their ends in our DFT code, with the learned potential PET-MAD choosing the steps, 2 runs (154 atoms): 54,137 to 56,030 s each on 32 vCPUs (AMD EPYC, Intel Xeon).", "r²SCAN+rVV10 relaxation in our DFT code, with the learned potential PET-MAD choosing the steps, 11 runs (144 to 154 atoms): 2,916 to 19,333 s each on 32 vCPUs (AMD EPYC, Intel Xeon).", "r²SCAN+rVV10 single point in our DFT code, with a search for lower electronic states, 11 runs (144 to 154 atoms): 3,460 to 6,458 s each on 32 vCPUs (AMD EPYC, AMD EPYC 9755, Intel Xeon).", "search for the lowest product with the learned potential PET-MAD and D3(BJ) (154 atoms): 1,194 s on 16 vCPUs (AMD EPYC).", "r²SCAN+rVV10 relaxation of a molecule in our DFT code, with the learned potential PET-MAD choosing the steps, 2 runs (10 atoms): 27 to 31 s each on 8 vCPUs (AMD EPYC, Intel Xeon).", "r²SCAN+rVV10 single point of a molecule in our DFT code, with a search for lower electronic states, 2 runs (10 atoms): 24 to 39 s each on 8 vCPUs (AMD EPYC, Intel Xeon).", "rev-vdW-DF2 single point of a molecule in our DFT code, with a search for lower electronic states (46 atoms): 58 s on 16 vCPUs (Intel Xeon).", "RPBE single point of a molecule in our DFT code, with a search for lower electronic states (46 atoms): 44 s on 16 vCPUs (Intel Xeon).", "rev-vdW-DF2 single point of a molecule in our DFT code, with a search for lower electronic states (10 atoms): 24 s on 8 vCPUs (AMD EPYC).", "RPBE single point of a molecule in our DFT code, with a search for lower electronic states (10 atoms): 14 s on 8 vCPUs (AMD EPYC).", "rev-vdW-DF2 single point in our DFT code, with a search for lower electronic states, 4 runs (108 to 154 atoms): 527 to 679 s each on 32 vCPUs (AMD EPYC 9755, Intel Xeon, Intel Xeon 6975P-C).", "RPBE single point in our DFT code, with a search for lower electronic states, 4 runs (108 to 154 atoms): 490 to 658 s each on 32 vCPUs (AMD EPYC, AMD EPYC 9755, Intel Xeon).", "r²SCAN+rVV10 force constants by finite differences in our DFT code, 3 runs (144 to 154 atoms): 5,324 to 8,335 s each on 32 vCPUs (AMD EPYC).", "r²SCAN+rVV10 force constants by finite differences in our DFT code, 2 runs (46 to 108 atoms): 1,172 to 2,354 s each on 16 vCPUs (AMD EPYC 9755, Intel Xeon).", "r²SCAN+rVV10 force constants by finite differences in our DFT code (10 atoms): 187 s on 8 vCPUs (AMD EPYC)."]}